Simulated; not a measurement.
{"formula": "NbIr", "space_group": "P4/mmm", "property": "stiffness", "units": {"bulk modulus": "GPa", "isotropic shear modulus": "GPa", "isotropic Young's modulus": "GPa", "elastic constant C₁₁": "GPa", "elastic constant C₁₂": "GPa", "elastic constant C₁₃": "GPa", "elastic constant C₃₃": "GPa", "elastic constant C₄₄": "GPa", "elastic constant C₆₆": "GPa"}, "notes": ["The starting structure is a measured one from the Crystallography Open Database, with 2 atoms in the primitive cell.", "A method without structure_from relaxed the crystal itself. Its time sums all of its runs on this crystal, with any search of magnetic orders. A method with structure_from starts from that ground state, whose runs its time leaves out, and so does one with relaxed_again_from, which then relaxes the crystal by its own method. Runs on elements and free atoms, which many crystals share, are mostly left out too. Machines differ, so like runs' times can differ severalfold. K-points are counted before symmetry."], "notes_on_several_methods": [{"methods": ["B3LYP", "PBE0", "r²SCAN0", "r²SCANh"], "note": "With unscreened exchange a metal's shear constants may be further off."}, {"methods": ["B3LYP", "HSE06", "HSE06+D3", "HSEsol", "PBE0", "r²SCAN0", "r²SCANh"], "note": "Those differ slightly, which adds to the error of any difference between the runs, and can by itself fail a check."}], "caution": "Some of these results are doubtful; see the notes after them.", "calculated": {"the local density approximation": [{"method": "LDA", "program": "our DFT code", "structure_from": "LDA", "calculation": "small strains", "values": {"bulk modulus": 297, "isotropic shear modulus": 121, "isotropic Young's modulus": 319, "isotropic Poisson's ratio": 0.321, "elastic constant C₁₁": 493, "elastic constant C₁₂": 154, "elastic constant C₁₃": 222, "elastic constant C₃₃": 495, "elastic constant C₄₄": 153, "elastic constant C₆₆": 54.9}, "vCPU_hours": 0.14, "longest_run": "Our DFT code, LDA relaxation in a fixed cell for the elastic constants (2 atoms, 17,661 k-points, 1 step): 15 s on 16 vCPUs (AMD EPYC)"}], "GGAs": [{"method": "AM05", "program": "VASP 6.6.1", "structure_from": "AM05", "calculation": "small strains", "values": {"bulk modulus": 285, "isotropic shear modulus": 118, "isotropic Young's modulus": 310, "isotropic Poisson's ratio": 0.319, "elastic constant C₁₁": 479, "elastic constant C₁₂": 144, "elastic constant C₁₃": 212, "elastic constant C₃₃": 477, "elastic constant C₄₄": 150, "elastic constant C₆₆": 52.6}}, {"method": "BLYP", "program": "our DFT code", "structure_from": "BLYP", "calculation": "small strains", "values": {"bulk modulus": 231, "isotropic shear modulus": 89.4, "isotropic Young's modulus": 238, "isotropic Poisson's ratio": 0.328, "elastic constant C₁₁": 375, "elastic constant C₁₂": 134, "elastic constant C₁₃": 168, "elastic constant C₃₃": 392, "elastic constant C₄₄": 107, "elastic constant C₆₆": 42.1}, "vCPU_hours": 0.13, "longest_run": "Our DFT code, BLYP relaxation in a fixed cell for the elastic constants (2 atoms, 16,464 k-points, 1 step): 10 s on 16 vCPUs (AMD EPYC)"}, {"method": "PBE", "program": "our DFT code", "structure_from": "PBE", "calculation": "small strains", "values": {"bulk modulus": 260, "isotropic shear modulus": 107, "isotropic Young's modulus": 282, "isotropic Poisson's ratio": 0.32, "elastic constant C₁₁": 434, "elastic constant C₁₂": 138, "elastic constant C₁₃": 191, "elastic constant C₃₃": 440, "elastic constant C₄₄": 133, "elastic constant C₆₆": 49.1}, "vCPU_hours": 0.15, "longest_run": "Our DFT code, PBE relaxation in a fixed cell for the elastic constants (2 atoms, 16,464 k-points, 1 step): 14 s on 16 vCPUs (Intel Xeon)"}, {"method": "PBEsol", "program": "our DFT code", "structure_from": "PBEsol", "calculation": "small strains", "values": {"bulk modulus": 284, "isotropic shear modulus": 117, "isotropic Young's modulus": 307, "isotropic Poisson's ratio": 0.319, "elastic constant C₁₁": 473, "elastic constant C₁₂": 147, "elastic constant C₁₃": 211, "elastic constant C₃₃": 474, "elastic constant C₄₄": 147, "elastic constant C₆₆": 53.2}, "vCPU_hours": 0.13, "longest_run": "Our DFT code, PBEsol relaxation in a fixed cell for the elastic constants (2 atoms, 17,661 k-points, 1 step): 10 s on 16 vCPUs (AMD EPYC)"}, {"method": "revPBE", "program": "our DFT code", "structure_from": "revPBE", "calculation": "small strains", "values": {"bulk modulus": 252, "isotropic shear modulus": 104, "isotropic Young's modulus": 274, "isotropic Poisson's ratio": 0.319, "elastic constant C₁₁": 420, "elastic constant C₁₂": 135, "elastic constant C₁₃": 184, "elastic constant C₃₃": 428, "elastic constant C₄₄": 129, "elastic constant C₆₆": 48.0}, "vCPU_hours": 0.16, "longest_run": "Our DFT code, revPBE relaxation in a fixed cell for the elastic constants (2 atoms, 16,464 k-points, 1 step): 13 s on 16 vCPUs (AMD EPYC)"}, {"method": "RPBE", "program": "our DFT code", "structure_from": "RPBE", "calculation": "small strains", "values": {"bulk modulus": 249, "isotropic shear modulus": 103, "isotropic Young's modulus": 271, "isotropic Poisson's ratio": 0.319, "elastic constant C₁₁": 414, "elastic constant C₁₂": 133, "elastic constant C₁₃": 181, "elastic constant C₃₃": 423, "elastic constant C₄₄": 127, "elastic constant C₆₆": 47.5}, "vCPU_hours": 0.093, "longest_run": "Our DFT code, RPBE relaxation in a fixed cell for the elastic constants (2 atoms, 16,464 k-points, 1 step): 7 s on 16 vCPUs (AMD EPYC)"}], "GGAs with dispersion forces": [{"method": "BEEF-vdW", "program": "VASP 6.6.1", "structure_from": "BEEF-vdW", "calculation": "small strains", "values": {"bulk modulus": 251, "isotropic shear modulus": 105, "isotropic Young's modulus": 276, "isotropic Poisson's ratio": 0.317, "elastic constant C₁₁": 425, "elastic constant C₁₂": 130, "elastic constant C₁₃": 183, "elastic constant C₃₃": 426, "elastic constant C₄₄": 132, "elastic constant C₆₆": 47.0}}, {"method": "optB86b-vdW", "program": "VASP 6.6.1", "structure_from": "optB86b-vdW", "calculation": "small strains", "values": {"bulk modulus": 273, "isotropic shear modulus": 111, "isotropic Young's modulus": 293, "isotropic Poisson's ratio": 0.321, "elastic constant C₁₁": 455, "elastic constant C₁₂": 143, "elastic constant C₁₃": 201, "elastic constant C₃₃": 459, "elastic constant C₄₄": 139, "elastic constant C₆₆": 49.7}}, {"method": "optB88-vdW", "program": "VASP 6.6.1", "structure_from": "optB88-vdW", "calculation": "small strains", "values": {"bulk modulus": 261, "isotropic shear modulus": 104, "isotropic Young's modulus": 275, "isotropic Poisson's ratio": 0.324, "elastic constant C₁₁": 432, "elastic constant C₁₂": 142, "elastic constant C₁₃": 192, "elastic constant C₃₃": 440, "elastic constant C₄₄": 128, "elastic constant C₆₆": 46.8}}, {"method": "PBE+D3", "program": "our DFT code", "structure_from": "PBE+D3", "calculation": "small strains", "values": {"bulk modulus": 280, "isotropic shear modulus": 118, "isotropic Young's modulus": 311, "isotropic Poisson's ratio": 0.315, "elastic constant C₁₁": 472, "elastic constant C₁₂": 141, "elastic constant C₁₃": 206, "elastic constant C₃₃": 470, "elastic constant C₄₄": 150, "elastic constant C₆₆": 53.9}, "vCPU_hours": 0.11, "longest_run": "Our DFT code, PBE+D3 relaxation in a fixed cell for the elastic constants (2 atoms, 17,661 k-points, 1 step): 7 s on 16 vCPUs (AMD EPYC)"}, {"method": "rev-vdW-DF2", "program": "VASP 6.6.1", "structure_from": "rev-vdW-DF2", "calculation": "small strains", "values": {"bulk modulus": 271, "isotropic shear modulus": 110, "isotropic Young's modulus": 291, "isotropic Poisson's ratio": 0.321, "elastic constant C₁₁": 452, "elastic constant C₁₂": 142, "elastic constant C₁₃": 199, "elastic constant C₃₃": 456, "elastic constant C₄₄": 138, "elastic constant C₆₆": 49.2}}, {"method": "revPBE+D3", "program": "our DFT code", "structure_from": "revPBE+D3", "calculation": "small strains", "values": {"bulk modulus": 289, "isotropic shear modulus": 126, "isotropic Young's modulus": 330, "isotropic Poisson's ratio": 0.31, "elastic constant C₁₁": 493, "elastic constant C₁₂": 138, "elastic constant C₁₃": 213, "elastic constant C₃₃": 487, "elastic constant C₄₄": 162, "elastic constant C₆₆": 57.3}, "vCPU_hours": 0.13, "longest_run": "Our DFT code, revPBE+D3 relaxation in a fixed cell for the elastic constants (2 atoms, 17,661 k-points, 1 step): 11 s on 16 vCPUs (AMD EPYC)"}, {"method": "rVV10", "program": "VASP 6.6.1", "structure_from": "rVV10", "calculation": "small strains", "values": {"bulk modulus": 249, "isotropic shear modulus": 103, "isotropic Young's modulus": 271, "isotropic Poisson's ratio": 0.319, "elastic constant C₁₁": 416, "elastic constant C₁₂": 131, "elastic constant C₁₃": 183, "elastic constant C₃₃": 417, "elastic constant C₄₄": 129, "elastic constant C₆₆": 47.0}}, {"method": "vdW-DF-cx", "program": "VASP 6.6.1", "structure_from": "vdW-DF-cx", "calculation": "small strains", "values": {"bulk modulus": 281, "isotropic shear modulus": 115, "isotropic Young's modulus": 303, "isotropic Poisson's ratio": 0.32, "elastic constant C₁₁": 470, "elastic constant C₁₂": 146, "elastic constant C₁₃": 208, "elastic constant C₃₃": 471, "elastic constant C₄₄": 145, "elastic constant C₆₆": 51.3}}, {"method": "vdW-DF2", "program": "VASP 6.6.1", "structure_from": "vdW-DF2", "calculation": "small strains", "values": {"bulk modulus": 216, "isotropic shear modulus": 85.9, "isotropic Young's modulus": 227, "isotropic Poisson's ratio": 0.325, "elastic constant C₁₁": 360, "elastic constant C₁₂": 119, "elastic constant C₁₃": 157, "elastic constant C₃₃": 364, "elastic constant C₄₄": 105, "elastic constant C₆₆": 38.9}}, {"method": "vdW-DF3-opt2", "program": "VASP 6.6.1", "structure_from": "vdW-DF3-opt2", "calculation": "small strains", "values": {"bulk modulus": 273, "isotropic shear modulus": 111, "isotropic Young's modulus": 293, "isotropic Poisson's ratio": 0.321, "elastic constant C₁₁": 455, "elastic constant C₁₂": 143, "elastic constant C₁₃": 201, "elastic constant C₃₃": 459, "elastic constant C₄₄": 139, "elastic constant C₆₆": 49.7}}], "meta-GGAs": [{"method": "LAK", "program": "VASP 6.6.1", "structure_from": "LAK", "calculation": "small strains", "values": {"bulk modulus": 253, "isotropic shear modulus": 98.3, "isotropic Young's modulus": 261, "isotropic Poisson's ratio": 0.328, "elastic constant C₁₁": 399, "elastic constant C₁₂": 156, "elastic constant C₁₃": 183, "elastic constant C₃₃": 442, "elastic constant C₄₄": 120, "elastic constant C₆₆": 46.6}}, {"method": "MS2", "program": "VASP 6.6.1", "structure_from": "MS2", "calculation": "small strains", "values": {"bulk modulus": 284, "isotropic shear modulus": 116, "isotropic Young's modulus": 307, "isotropic Poisson's ratio": 0.32, "elastic constant C₁₁": 475, "elastic constant C₁₂": 149, "elastic constant C₁₃": 209, "elastic constant C₃₃": 482, "elastic constant C₄₄": 145, "elastic constant C₆₆": 52.0}}, {"method": "OFR2", "program": "VASP 6.6.1", "structure_from": "OFR2", "calculation": "small strains", "values": {"bulk modulus": 279, "isotropic shear modulus": 110, "isotropic Young's modulus": 292, "isotropic Poisson's ratio": 0.326, "elastic constant C₁₁": 459, "elastic constant C₁₂": 153, "elastic constant C₁₃": 206, "elastic constant C₃₃": 471, "elastic constant C₄₄": 137, "elastic constant C₆₆": 49.3}}, {"method": "revTPSS", "program": "VASP 6.6.1", "structure_from": "revTPSS", "calculation": "small strains", "values": {"bulk modulus": 284, "isotropic shear modulus": 120, "isotropic Young's modulus": 314, "isotropic Poisson's ratio": 0.315, "elastic constant C₁₁": 480, "elastic constant C₁₂": 142, "elastic constant C₁₃": 210, "elastic constant C₃₃": 478, "elastic constant C₄₄": 152, "elastic constant C₆₆": 53.6}}, {"method": "r²SCAN", "program": "our DFT code", "structure_from": "r²SCAN", "calculation": "small strains", "values": {"bulk modulus": 276, "isotropic shear modulus": 109, "isotropic Young's modulus": 290, "isotropic Poisson's ratio": 0.325, "elastic constant C₁₁": 452, "elastic constant C₁₂": 153, "elastic constant C₁₃": 202, "elastic constant C₃₃": 472, "elastic constant C₄₄": 135, "elastic constant C₆₆": 49.2}, "vCPU_hours": 0.28, "longest_run": "Our DFT code, r²SCAN relaxation in a fixed cell for the elastic constants (2 atoms, 16,464 k-points, 1 step): 23 s on 16 vCPUs (AMD EPYC)"}, {"method": "r²SCAN", "program": "VASP 6.6.1", "structure_from": "r²SCAN", "calculation": "small strains", "values": {"bulk modulus": 276, "isotropic shear modulus": 108, "isotropic Young's modulus": 287, "isotropic Poisson's ratio": 0.327, "elastic constant C₁₁": 452, "elastic constant C₁₂": 153, "elastic constant C₁₃": 202, "elastic constant C₃₃": 471, "elastic constant C₄₄": 134, "elastic constant C₆₆": 47.8}}, {"method": "r²SCAN+D3", "program": "our DFT code", "structure_from": "r²SCAN+D3", "calculation": "small strains", "values": {"bulk modulus": 285, "isotropic shear modulus": 115, "isotropic Young's modulus": 304, "isotropic Poisson's ratio": 0.322, "elastic constant C₁₁": 471, "elastic constant C₁₂": 154, "elastic constant C₁₃": 209, "elastic constant C₃₃": 487, "elastic constant C₄₄": 144, "elastic constant C₆₆": 51.2}, "vCPU_hours": 0.38, "longest_run": "Our DFT code, r²SCAN+D3 relaxation in a fixed cell for the elastic constants (2 atoms, 17,661 k-points, 1 step): 32 s on 16 vCPUs (AMD EPYC)"}, {"method": "r²SCAN+D4", "program": "our DFT code", "structure_from": "r²SCAN+D4", "calculation": "small strains", "values": {"bulk modulus": 281, "isotropic shear modulus": 113, "isotropic Young's modulus": 298, "isotropic Poisson's ratio": 0.323, "elastic constant C₁₁": 462, "elastic constant C₁₂": 155, "elastic constant C₁₃": 206, "elastic constant C₃₃": 480, "elastic constant C₄₄": 140, "elastic constant C₆₆": 50.7}, "vCPU_hours": 0.33, "longest_run": "Our DFT code, r²SCAN+D4 relaxation in a fixed cell for the elastic constants (2 atoms, 17,661 k-points, 1 step): 30 s on 16 vCPUs (Intel Xeon)"}, {"method": "r²SCAN+rVV10", "program": "our DFT code", "structure_from": "r²SCAN+rVV10", "calculation": "small strains", "values": {"bulk modulus": 283, "isotropic shear modulus": 113, "isotropic Young's modulus": 300, "isotropic Poisson's ratio": 0.323, "elastic constant C₁₁": 466, "elastic constant C₁₂": 155, "elastic constant C₁₃": 208, "elastic constant C₃₃": 484, "elastic constant C₄₄": 142, "elastic constant C₆₆": 50.7}, "vCPU_hours": 0.37, "longest_run": "Our DFT code, r²SCAN+rVV10 relaxation in a fixed cell for the elastic constants (2 atoms, 17,661 k-points, 1 step): 41 s on 16 vCPUs (Intel Xeon)"}, {"method": "SCAN", "program": "VASP 6.6.1", "structure_from": "SCAN", "calculation": "small strains", "values": {"bulk modulus": 292, "isotropic shear modulus": 115, "isotropic Young's modulus": 304, "isotropic Poisson's ratio": 0.326, "elastic constant C₁₁": 470, "elastic constant C₁₂": 170, "elastic constant C₁₃": 212, "elastic constant C₃₃": 508, "elastic constant C₄₄": 138, "elastic constant C₆₆": 54.5}}], "hybrid functionals": [{"method": "B3LYP", "program": "our DFT code", "structure_from": "B3LYP", "calculation": "small strains in a hybrid", "notes": ["Our DFT code strained the relaxed crystal in B3LYP. Its stresses are corrected for a coarse k-mesh by runs of r²SCAN."], "caution": "Some of these results are doubtful; see the notes after them.", "values": {"bulk modulus": 260, "isotropic shear modulus": 97.3, "isotropic Young's modulus": 260, "isotropic Poisson's ratio": 0.334, "elastic constant C₁₁": 423, "elastic constant C₁₂": 167, "elastic constant C₁₃": 176, "elastic constant C₃₃": 461, "elastic constant C₄₄": 111, "elastic constant C₆₆": 43.6}, "vCPU_hours": 3.0, "longest_run": "Our DFT code, B3LYP single point for the elastic constants (2 atoms, 1,944 k-points): 2.1 min on 16 vCPUs (AMD EPYC)", "notes_on_the_results": {"notes": ["With 1,944 k-points on the coarse mesh in place of 1,372, the bulk and shear moduli are 260 and 98.7 GPa, and single strains' stiffnesses move by up to 3%."]}}, {"method": "HSE06", "program": "our DFT code", "structure_from": "HSE06", "calculation": "small strains in HSE06", "notes": ["Our DFT code strained the relaxed crystal in HSE06. Its stresses are corrected for a coarse k-mesh by runs of r²SCAN."], "caution": "Some of these results are doubtful; see the notes after them.", "values": {"bulk modulus": 289, "isotropic shear modulus": 113, "isotropic Young's modulus": 300, "isotropic Poisson's ratio": 0.327, "elastic constant C₁₁": 474, "elastic constant C₁₂": 175, "elastic constant C₁₃": 199, "elastic constant C₃₃": 514, "elastic constant C₄₄": 136, "elastic constant C₆₆": 49.0}, "vCPU_hours": 3.1, "longest_run": "Our DFT code, HSE06 single point for the elastic constants (2 atoms, 1,944 k-points): 1.9 min on 16 vCPUs (AMD EPYC)", "notes_on_the_results": {"notes": ["With 1,944 k-points on the coarse mesh in place of 1,372, the bulk and shear moduli are 289 and 116 GPa, and single strains' stiffnesses move by up to 6%."]}}, {"method": "HSE06+D3", "program": "our DFT code", "structure_from": "HSE06+D3", "calculation": "small strains in HSE06", "notes": ["Our DFT code strained the relaxed crystal in HSE06+D3. Its stresses are corrected for a coarse k-mesh by runs of r²SCAN+rVV10."], "caution": "Some of these results are doubtful; see the notes after them.", "values": {"bulk modulus": 317, "isotropic shear modulus": 131, "isotropic Young's modulus": 344, "isotropic Poisson's ratio": 0.319, "elastic constant C₁₁": 532, "elastic constant C₁₂": 177, "elastic constant C₁₃": 218, "elastic constant C₃₃": 563, "elastic constant C₄₄": 162, "elastic constant C₆₆": 55.2}, "vCPU_hours": 4.1, "longest_run": "Our DFT code, HSE06+D3 single point for the elastic constants (2 atoms, 1,944 k-points): 2.8 min on 16 vCPUs (Intel Xeon)", "notes_on_the_results": {"notes": ["With 1,944 k-points on the coarse mesh in place of 1,372, the bulk and shear moduli are 317 and 133 GPa, and single strains' stiffnesses move by up to 6%."]}}, {"method": "HSEsol", "program": "our DFT code", "structure_from": "HSEsol", "calculation": "small strains in a hybrid", "notes": ["Our DFT code strained the relaxed crystal in HSEsol. Its stresses are corrected for a coarse k-mesh by runs of r²SCAN."], "caution": "Some of these results are doubtful; see the notes after them.", "values": {"bulk modulus": 305, "isotropic shear modulus": 120, "isotropic Young's modulus": 318, "isotropic Poisson's ratio": 0.326, "elastic constant C₁₁": 502, "elastic constant C₁₂": 180, "elastic constant C₁₃": 210, "elastic constant C₃₃": 540, "elastic constant C₄₄": 146, "elastic constant C₆₆": 51.3}, "vCPU_hours": 3.2, "longest_run": "Our DFT code, HSEsol single point for the elastic constants (2 atoms, 1,944 k-points): 2.3 min on 16 vCPUs (Intel Xeon)", "notes_on_the_results": {"notes": ["With 1,944 k-points on the coarse mesh in place of 1,372, the bulk and shear moduli are 305 and 123 GPa, and single strains' stiffnesses move by up to 6%."]}}, {"method": "PBE0", "program": "our DFT code", "structure_from": "PBE0", "calculation": "small strains in a hybrid", "notes": ["Our DFT code strained the relaxed crystal in PBE0. Its stresses are corrected for a coarse k-mesh by runs of r²SCAN."], "caution": "Some of these results are doubtful; see the notes after them.", "values": {"bulk modulus": 291, "isotropic shear modulus": 111, "isotropic Young's modulus": 295, "isotropic Poisson's ratio": 0.331, "elastic constant C₁₁": 481, "elastic constant C₁₂": 178, "elastic constant C₁₃": 197, "elastic constant C₃₃": 519, "elastic constant C₄₄": 134, "elastic constant C₆₆": 44.5}, "vCPU_hours": 4.2, "longest_run": "Our DFT code, PBE0 single point for the elastic constants (2 atoms, 1,944 k-points): 3.9 min on 16 vCPUs (Intel Xeon)", "notes_on_the_results": {"notes": ["With 1,944 k-points on the coarse mesh in place of 1,372, the bulk and shear moduli are 292 and 118 GPa, and single strains' stiffnesses move by up to 21%."]}}, {"method": "r²SCAN0", "program": "our DFT code", "structure_from": "r²SCAN0", "calculation": "small strains in a hybrid", "notes": ["Our DFT code strained the relaxed crystal in r²SCAN0. Its stresses are corrected for a coarse k-mesh by runs of r²SCAN."], "caution": "Some of these results are doubtful; see the notes after them.", "values": {"bulk modulus": 300, "isotropic shear modulus": 110, "isotropic Young's modulus": 293, "isotropic Poisson's ratio": 0.337, "elastic constant C₁₁": 481, "elastic constant C₁₂": 193, "elastic constant C₁₃": 204, "elastic constant C₃₃": 539, "elastic constant C₄₄": 133, "elastic constant C₆₆": 43.6}, "vCPU_hours": 4.3, "longest_run": "Our DFT code, r²SCAN0 relaxation in a fixed cell for the elastic constants (2 atoms, 1,372 k-points, 1 step): 2.3 min on 16 vCPUs (AMD EPYC)", "notes_on_the_results": {"notes": ["With 1,944 k-points on the coarse mesh in place of 1,372, the bulk and shear moduli are 301 and 118 GPa, and single strains' stiffnesses move by up to 25%."]}}, {"method": "r²SCANh", "program": "our DFT code", "structure_from": "r²SCANh", "calculation": "small strains in a hybrid", "notes": ["Our DFT code strained the relaxed crystal in r²SCANh. Its stresses are corrected for a coarse k-mesh by runs of r²SCAN."], "caution": "Some of these results are doubtful; see the notes after them.", "values": {"bulk modulus": 286, "isotropic shear modulus": 111, "isotropic Young's modulus": 294, "isotropic Poisson's ratio": 0.329, "elastic constant C₁₁": 472, "elastic constant C₁₂": 168, "elastic constant C₁₃": 199, "elastic constant C₃₃": 504, "elastic constant C₄₄": 135, "elastic constant C₆₆": 46.2}, "vCPU_hours": 4.1, "longest_run": "Our DFT code, r²SCANh single point for the elastic constants (2 atoms, 1,944 k-points): 2.2 min on 16 vCPUs (AMD EPYC)", "notes_on_the_results": {"notes": ["With 1,944 k-points on the coarse mesh in place of 1,372, the bulk and shear moduli are 287 and 114 GPa, and single strains' stiffnesses move by up to 8%."]}}], "the RPA": [{"method": "RPA", "program": "VASP 6.6.1; our DFT code", "structure_from": "r²SCAN", "calculation": "the RPA on the bulk modulus", "uncertainty_of_the_calculation": {"bulk modulus": 14}, "values": {"bulk modulus": 277}}]}, "without_a_value": [{"methods": ["AFQMC on the volume, on r²SCAN in our DFT code"], "why": "Our set-up doesn't run it: As it's set up here, AFQMC walks closed shells at one k-point, so it takes only an insulator without moments, and this crystal isn't one."}, {"methods": ["quasi-harmonic phonons (functional: r2SCAN), on r²SCAN in our DFT code", "quasi-harmonic phonons (functional: PBEsol), on r²SCAN in our DFT code"], "why": "It ran, and gave no value of this that we count."}, {"methods": ["quasi-harmonic phonons in a learned potential (potential: PET-MAD), on r²SCAN in our DFT code"], "why": "It ran, and gave no value of this that we count. Its report says: Thermal expansion, quasi-harmonic to first order, in the learned potential PET-MAD, which learned r²SCAN: not settled, since on a structure that the potential relaxed and DFT didn't, the crystal's phonons, averaged over its pulls and pushes, have an imaginary mode of 16i cm⁻¹ at q = (0.23, 0.19, 0.47), which has 51% of its kinetic energy on Ir. It may be unstable, or turn so under a slight strain, but a potential can also invent such a mode."}, {"methods": ["quasi-harmonic phonons in a learned potential (potential: PET-OMAD), on r²SCAN in our DFT code"], "why": "It ran, and gave no value of this that we count. Its report says: The bulk modulus, 243.9 GPa in the static crystal, changes far more steeply with that than a crystal's usually does. So the 215.4 GPa that it comes to when warm isn't counted as a result, and the coefficients, which are divided by it, are less sure."}, {"methods": ["quasi-harmonic phonons in a learned potential (potential: PET-OMat), on r²SCAN in our DFT code"], "why": "It ran, and gave no value of this that we count. Its report says: Thermal expansion, quasi-harmonic to first order, in the learned potential PET-OMat, which learned PBE: not settled, since on a structure that the potential relaxed and DFT didn't, the crystal's phonons, averaged over its pulls and pushes, have an imaginary mode of 30i cm⁻¹ at q = (0.23, 0.19, 0.47), which has 54% of its kinetic energy on Nb. It may be unstable, or turn so under a slight strain, but a potential can also invent such a mode."}], "notes_on_the_results": {"notes_on_several_methods": [{"methods": ["B3LYP", "HSE06", "HSE06+D3", "HSEsol", "PBE0", "r²SCAN0", "r²SCANh"], "note": "r²SCAN has next to no gap there, so that correction is rough."}]}}